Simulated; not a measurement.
{"formula": "PbAc2NiO6", "space_group": "C2/m", "property": "refractive index and optical absorption", "method": {"name": "r²SCAN+U by independent particles, moved to HSE06's gap, without excitons, local fields, phonons or spin–orbit coupling", "program": "dft", "known_error": "We have no test on magnets, and in our tests on 54 other crystals with direct gaps over 1.2 eV, it missed the refractive index measured below the gap by 3% on average."}, "notes": ["In a magnet one shift for all transitions is crude, and those within an ion's own shell, which colour many such crystals, are missing. Its magnetic order, with its orbitals, has less symmetry than the given structure, and so adds to any difference between polarisations. Domains, or warmth, would average that part out. If p, d or f levels of Pb form a band edge, spin–orbit coupling mixes them, which can brighten a weak or forbidden transition, though not one that parity forbids, and can shrink the spread between polarisations.", "The onsets share the error of HSE06's gap. In our tests on 44 magnetic insulators of 3d metals, HSE06 missed the measured gap, mostly an edge of absorption, by 0.7 eV on average, and was usually too wide.", "The remaining notes are on the crystal's structure and ground state.", "In our tests on oxides of divalent Mn or Ni, the gap in r²SCAN with a U was mostly too narrow, by up to 1.8 eV.", "r²SCAN+U can choose the wrong magnetic order, or give one to a crystal that really has none."], "structure": {"cell": {"a": 10.094, "b": 5.79, "c": 5.903, "beta": 124.93}, "sites": [["Pb", "2a", 0, 0, 0], ["Ni", "2d", 0, 0.5, 0.5], ["Ac", "4i", 0.2474, 0, 0.7354], ["O", "4i", 0.2544, 0, 0.1635], ["O", "8j", 0.0528, 0.2549, 0.309]], "relaxed_in": "r²SCAN+U (U = 2.4 eV on Ni)", "starting_structure": "a calculated one from the Alexandria database"}, "values": {"refractive_index_at_long_wavelengths": 2.2, "electronic_permittivity": 4.85, "refractive_index_at_589_nm": 2.29, "refractive_index_at_589_nm_by_polarisation": {"at 38° from a": 2.27, "at 38° from b": 2.28, "at 19° from c": 2.32}, "birefringence_at_long_wavelengths": 0.046, "birefringence_at_589_nm": 0.05, "abbe_number": null, "onset_of_direct_absorption_at_1_per_μm_eV": 3.34, "onset_above_band_gap_eV": 1.04, "onset_of_direct_absorption_at_10_per_μm_eV": 3.63, "direct_absorption_at_589_nm_per_μm": 0, "efficiency_of_an_ideal_solar_cell_0.5_μm_thick_by_direct_absorption_percent": 3.2}, "ground_state": {"method": "r²SCAN+U", "program": "dft", "energy_above_hull_meV_per_atom": 26, "magnetic_order": "antiferromagnetic"}, "notes_on_the_results": {"notes": ["Every transition is moved up by 0.76 eV, which makes the least direct gap 2.30 eV, as in HSE06. That is also its band gap.", "The transition across r²SCAN+U's least direct gap is forbidden or nearly so: its Kane energy 2|p|²/m is under 0.01 eV. The first transition at that point whose mean Kane energy is 1 eV or more lies 1.16 eV higher.", "Direct absorption that is under 1 per μm, but can still matter in a thick piece, begins at the least direct gap of 2.30 eV.", "Some polarisation reaches 1 per μm at 3.28 eV, and at 3.39 eV all of them do, a spread of 0.11 eV. The first polarisation lies at 43° from b and the last at 30° from c, 78° apart.", "Up to 9 eV, the mean ε₂, smoothed by 0.1 eV, has a peak of 3.6 at 4.2 eV.", "The mean index rises by 0.0806 from 656 to 486 nm, for an Abbe number of 16.0, which doesn't count, since the crystal absorbs at or near those wavelengths.", "Sunlight (AM1.5G) offers 9.0 mA/cm² above the band gap of 2.30 eV, of which a film 500 nm thick on a mirror, with no reflection at its front, absorbs 1.8. With only the radiative loss of a perfect absorber with that gap, a film's efficiency would be 3.2%."]}, "run_times": {"this_property": ["HSE06 single point with band energies (20 atoms, 24 k-points, bands at 3 k-points, spin-polarised): 52 s on 32 vCPUs (Intel Xeon).", "r²SCAN+U single point with independent-particle optics, 2 runs (20 atoms, 150 k-points, spin-polarised): 65 s (1 k-point for the optics, 87 empty bands) and 48 min (119 empty bands, k·p interpolation between the k-points) on 16 vCPUs (Intel Xeon).", "Together these used 14 vCPU-hours."]}}